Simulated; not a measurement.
{"formula": "Na3PuO4(OH)2", "space_group": "Fdd2", "property": "magnetic ordering temperature, exchange couplings and magnons", "method": {"name": "r²SCAN+U (U = 1 eV on Pu) fit to collinear orders' energies, with a classical Monte Carlo", "program": "The DFT code and UppASD 6.0.2", "known_error": "Our tests had too few crystals with such spins to give its error."}, "notes": ["These values belong to the calculated collinear order, which may well not be the real one, and another order would have others.", "The couplings are from the energies of collinear orders, with the relaxed crystal held. 11 runs were made, in cells of up to 48 atoms. The k-meshes have 16 to 32 points.", "The Curie–Weiss temperature is much rougher than an ordering temperature, and can have the wrong sign where couplings compete.", "With the same couplings, quantum spins S would have mean-field and Curie–Weiss temperatures (S + 1)/S times as large as these classical ones.", "With a U the couplings and magnons may still be too strong. Classical spins order too low, which can hide that in the temperature.", "The remaining notes are on the crystal's structure and ground state.", "With spin–orbit coupling a gap in r²SCAN+U is usually too narrow, so it needn't be nearer the real one than the gap without.", "r²SCAN+U can choose the wrong magnetic order, or give one to a crystal that really has none."], "caution": "Some of these results are doubtful; see the notes after them.", "values": {"curie_temperature_K": null}, "structure": {"cell": {"a": 5.92, "b": 19.962, "c": 10.179}, "sites": [["Na", "8a", 0, 0, 0], ["Na", "16b", -0.0033, 0.0909, 0.658], ["Pu", "8a", 0, 0, 0.335], ["O", "16b", 0.0575, 0.1793, 0.0976], ["O", "16b", 0.107, 0.1977, 0.7152], ["O", "16b", 0.1095, 0.198, 0.4536], ["H", "16b", 0.0049, 0.1376, 0.1356]], "relaxed_in": "r²SCAN+U (U = 1 eV on Pu)", "starting_structure": "a guess, made by putting other elements into another crystal's structure, and relaxing or resizing it with learned potentials"}, "ground_state": {"method": "r²SCAN+U", "program": "dft", "energy_above_hull_meV_per_atom": 2, "magnetic_order": "ferromagnetic", "kind_of_order_is_decided_in_this_method": false}, "notes_on_the_results": {"notes": ["Because of the f moments of Pu, none of the figures below is given as a value.", "They are fitted to E = −Σ J e·e over pairs of unit vectors, so a positive J favours parallel spins. There are 4 couplings, out to 7.1 Å, which take in those of longer bonds. The fit misses the energies by 0.00 meV per spin, where those energies span 0.14 meV per spin. The spins are Pu 1.0 μB, by the orders' net moments. Spin–orbit coupling is left out, and the functional describes the f moments of Pu badly, so what follows may be far from the truth. One of the orders lies 0.06 meV per spin below the calculated order.", "The chief couplings in meV, each with the first atom's number of such neighbours: Pu–Pu +0.03 (4 at 5.79 Å), +0.02 (4 at 5.89 Å), 0.00 (2 at 5.92 Å), −0.04 (4 at 7.15 Å).", "All of one atom's couplings add up to: Pu +0.01 meV.", "Cooled in UppASD, the model ends in a spiral with a period of about 10 Å, 0.10 meV per spin below this order. That gain is 93.7% of the cooled state's energy. In that state the Pu–Pu pairs at 5.89 Å that are parallel in this order have a mean cosine of −0.22, and the Pu–Pu pairs at 7.15 Å that are parallel in this order have a mean cosine of −0.90.", "In a classical Monte Carlo (UppASD) the cooled state orders at 0.51 K, against 0.80 K in mean field. That state isn't the collinear order that was calculated. The Curie–Weiss temperature is +0.05 K for these classical spins.", "The remaining notes are on the crystal's structure and ground state.", "The ground state's moments on plutonium are the spins alone, without the orbital moments that spin–orbit coupling brings. The real moments on plutonium, and their order, may be quite different, or they may vanish.", "The magnetic order is undecided, since the lowest states are too close to rank with confidence."]}, "run_times": {"this_property": ["r²SCAN+U single point, 2 runs (24 atoms, 32 k-points, spin-polarised): 89 to 90 s each on 4 vCPUs (Intel Xeon).", "r²SCAN+U single point, 9 runs (48 atoms, spin-polarised): from 49 s (16 k-points) to 1.8 min (24 k-points) on 16 vCPUs (Intel Xeon), summing to 14 min.", "UppASD, classical Heisenberg Monte Carlo temperature scan with the model's ground state (2 spins and 14 couplings per cell, supercells of some thousands of spins): 58 s on 16 vCPUs (AMD EPYC).", "Together these used 4.1 vCPU-hours."]}}